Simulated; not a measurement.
{"formula": "TlCaInSe3", "space_group": "Cmcm", "property": "Bader charges", "method": {"name": "r²SCAN+rVV10, with Bader's analysis of the density", "program": "our DFT code", "known_error": "In our tests on over 100 crystals, our DFT code's and VASP's mean charges of an element differed by 0.01 e in the median, and by about 0.3 e at most, in perchlorates, where our DFT code's match a calculation with all the electrons."}, "notes": ["A Bader charge is not an oxidation state: in a salt it's usually smaller, and in an alloy it also counts how the atoms share the space.", "Our own script averages the atoms' charges, and gives any maximum of the density on a bond between two like atoms of a non-metal or metalloid to those atoms.", "The values leave out spin–orbit coupling.", "The remaining notes are on the crystal's structure and ground state.", "The gap in r²SCAN+rVV10 is typically 20 to 30% too narrow, by our tests."], "values": {"mean_charges_e": {"Tl": 0.61, "Ca": 1.49, "In": 1.0, "Se": -1.04}, "mean_basin_volumes_Å3": {"Tl": 31.3, "Ca": 13.9, "In": 19.3, "Se": 36.6}}, "structure": {"cell": {"a": 4.229, "b": 14.478, "c": 11.388}, "sites": [["Tl", "4c", 0, 0.2491, 0.25], ["Ca", "4a", 0, 0, 0], ["In", "4c", 0, 0.5405, 0.25], ["Se", "4c", 0, 0.928, 0.25], ["Se", "8f", 0, 0.3647, 0.5626]], "relaxed_in": "r²SCAN+rVV10", "starting_structure": "a calculated one from the Alexandria database"}, "ground_state": {"method": "r²SCAN+rVV10", "program": "our DFT code", "energy_above_hull_meV_per_atom": 74, "magnetic_order": "none"}, "run_times": {"this_property": ["Our DFT code, r²SCAN+rVV10 single point with Bader charges (12 atoms, 108 k-points): 20 s on 4 vCPUs (AMD EPYC)."]}}